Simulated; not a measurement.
{"series": "Wet etching of SiH₃–SiH₃, with no further water molecules", "what_changes": "the etchant", "about": "These values are gathered from the members' own records, and the series may have further members that aren't given here. A pair of members is compared in the methods that have both. The methods disagree on it if two put it in opposite orders, each by more than any stated margin, and it's otherwise too close to tell if one is within that margin. Signs are counted likewise. A percentage is null where the mean size is within the margin. Agreement between methods doesn't show that they're right.", "quantities": [{"quantity": "the free-energy barrier at 25 °C, in kJ/mol, as the largest rise from the separate reactants, their complex or an intermediate", "methods_and_checks": ["Each cluster is a free molecule, whose name gives the bond that breaks after a dash, or as atoms 1 and 2 of its SMILES, and one step's rate isn't a film's etch rate. The functionals' values are def2-TZVPD single points by PySCF 2.15.1, in SMD water unless another continuum is named, on B3LYP-D4's structures, which a learned potential proposed, and with B3LYP-D4's vibrations. Any CCSD(T) is Psi4 1.11's DLPNO, with MP2's correction to the basis limit and ωB97M-V's solvation. The separate reactants are the cluster alone, and the etchant with its waters, each at 1 mol/L but for water, which is pure. Every method's barrier is along the path whose top is the lowest found by ωB97M-V, though it may start from a minimum beside that path, and every method's highest free energy is on that same path, which needn't be the lowest by the other methods. These calculations missed their check against measurements. ωB97M-V's barriers are 13 kJ/mol (17%) off on average for molecules in water, and order 49 of 53 clearly different pairs rightly, but its differences are about as far off as the measured ones are large. Against films' etch rates it's 27 kJ/mol (30%) off for Si, Ge and their compounds, and 44 (54%) too low for metals' oxides. It orders only 24 of 35 clear pairs of films rightly, and wrongly makes nitride faster than silica in dilute HF, and Ge slower than Si in H₂O₂.", {"for": ["OH⁻", "F⁻", "HF₂⁻", "HO₂⁻, as an oxidant"], "about": "The continuum alone hydrates a small ion too weakly, so with few waters the separate reactants lie too high, by tens of kJ/mol where there are none, and the levels above them are too low. The barrier can still be much higher, with so little water to carry a proton or hydrate the group that leaves."}, {"for": ["OH⁻"], "about": "Water's own path also runs in such a bath, so a barrier above water's doesn't mean that this etchant slows the step."}, {"for": ["H₂O₂, as an oxidant", "HO₂⁻, as an oxidant"], "about": "In our oxidations by peroxides, ωB97M-V is on average 14 kJ/mol (about 12% of the barrier) above CCSD(T) at 100 highest saddles whose O–O is over 1.7 Å, by up to 49, but on average level with it at 292 shorter ones. So a barrier with a long O–O is probably too high, and its choice between two mechanisms with unlike O–O lengths is unreliable."}, {"for": ["H₂O₂, as an oxidant", "HO₂⁻, as an oxidant"], "about": "The products' complex is the lowest oxidised form that was found, which may lie further steps beyond the last saddle."}], "members": [{"member": "water", "note": "Direct. Its record lists a doubt.", "ωB97M-V": 174.1, "PBE0-D3(BJ)": 174.6, "r²SCAN-D4": 173.5, "LC-ωPBE-D3(BJ)": 191.1, "CCSD(T)": 186.3, "ωB97M-V in C-PCM": 177.0}, {"member": "OH⁻", "note": "Associative. Its record lists a doubt.", "ωB97M-V": 27.8, "PBE0-D3(BJ)": 30.7, "r²SCAN-D4": 25.4, "LC-ωPBE-D3(BJ)": 33.1, "CCSD(T)": 31.5, "ωB97M-V in C-PCM": 18.6}, {"member": "HF", "note": "Direct.", "ωB97M-V": 186.9, "PBE0-D3(BJ)": 184.6, "r²SCAN-D4": 171.3, "LC-ωPBE-D3(BJ)": 189.6, "CCSD(T)": 200.9, "ωB97M-V in C-PCM": 189.7}, {"member": "F⁻", "note": "Associative. Its record lists a doubt.", "ωB97M-V": 32.9, "PBE0-D3(BJ)": 45.5, "r²SCAN-D4": 42.3, "LC-ωPBE-D3(BJ)": 50.9, "CCSD(T)": 32.7, "ωB97M-V in C-PCM": 35.9}, {"member": "HF₂⁻", "note": "Associative. Its record lists a doubt.", "ωB97M-V": 70.9, "PBE0-D3(BJ)": 75.7, "r²SCAN-D4": 72.3, "LC-ωPBE-D3(BJ)": 88.3, "CCSD(T)": 75.1, "ωB97M-V in C-PCM": 71.0}, {"member": "H₂O₂, as an oxidant", "note": "Oxidation in one step. Its record lists a doubt.", "ωB97M-V": 159.9, "LC-ωPBE-D3(BJ)": 175.0, "ωB97M-V in C-PCM": 170.6}, {"member": "HO₂⁻, as an oxidant", "note": "Oxidation in several steps.", "ωB97M-V": 30.2, "PBE0-D3(BJ)": 31.8, "LC-ωPBE-D3(BJ)": 38.9, "CCSD(T)": 31.3}]}, {"quantity": "the path's highest free energy above the separate reactants at 25 °C, in kJ/mol", "methods_and_checks": ["Each cluster is a free molecule, whose name gives the bond that breaks after a dash, or as atoms 1 and 2 of its SMILES, and one step's rate isn't a film's etch rate. The functionals' values are def2-TZVPD single points by PySCF 2.15.1, in SMD water unless another continuum is named, on B3LYP-D4's structures, which a learned potential proposed, and with B3LYP-D4's vibrations. Any CCSD(T) is Psi4 1.11's DLPNO, with MP2's correction to the basis limit and ωB97M-V's solvation. The separate reactants are the cluster alone, and the etchant with its waters, each at 1 mol/L but for water, which is pure. Every method's barrier is along the path whose top is the lowest found by ωB97M-V, though it may start from a minimum beside that path, and every method's highest free energy is on that same path, which needn't be the lowest by the other methods. These calculations missed their check against measurements. ωB97M-V's barriers are 13 kJ/mol (17%) off on average for molecules in water, and order 49 of 53 clearly different pairs rightly, but its differences are about as far off as the measured ones are large. Against films' etch rates it's 27 kJ/mol (30%) off for Si, Ge and their compounds, and 44 (54%) too low for metals' oxides. It orders only 24 of 35 clear pairs of films rightly, and wrongly makes nitride faster than silica in dilute HF, and Ge slower than Si in H₂O₂.", {"for": ["OH⁻", "F⁻", "HF₂⁻", "HO₂⁻, as an oxidant"], "about": "The continuum alone hydrates a small ion too weakly, so with few waters the separate reactants lie too high, by tens of kJ/mol where there are none, and the levels above them are too low. The barrier can still be much higher, with so little water to carry a proton or hydrate the group that leaves."}, {"for": ["OH⁻"], "about": "Water's own path also runs in such a bath, so a barrier above water's doesn't mean that this etchant slows the step."}, {"for": ["H₂O₂, as an oxidant", "HO₂⁻, as an oxidant"], "about": "In our oxidations by peroxides, ωB97M-V is on average 14 kJ/mol (about 12% of the barrier) above CCSD(T) at 100 highest saddles whose O–O is over 1.7 Å, by up to 49, but on average level with it at 292 shorter ones. So a barrier with a long O–O is probably too high, and its choice between two mechanisms with unlike O–O lengths is unreliable."}, {"for": ["H₂O₂, as an oxidant", "HO₂⁻, as an oxidant"], "about": "The products' complex is the lowest oxidised form that was found, which may lie further steps beyond the last saddle."}], "members": [{"member": "water", "ωB97M-V": 174.1, "PBE0-D3(BJ)": 174.6, "r²SCAN-D4": 173.5, "LC-ωPBE-D3(BJ)": 191.1, "CCSD(T)": 186.3, "ωB97M-V in C-PCM": 177.0}, {"member": "OH⁻", "ωB97M-V": 27.8, "PBE0-D3(BJ)": 30.7, "r²SCAN-D4": 25.4, "LC-ωPBE-D3(BJ)": 33.1, "CCSD(T)": 31.5, "ωB97M-V in C-PCM": 18.6}, {"member": "HF", "ωB97M-V": 186.9, "PBE0-D3(BJ)": 184.6, "r²SCAN-D4": 171.3, "LC-ωPBE-D3(BJ)": 189.6, "CCSD(T)": 200.9, "ωB97M-V in C-PCM": 189.7}, {"member": "F⁻", "ωB97M-V": 18.6, "PBE0-D3(BJ)": 20.1, "r²SCAN-D4": 16.6, "LC-ωPBE-D3(BJ)": 36.4, "CCSD(T)": 19.3, "ωB97M-V in C-PCM": 19.3}, {"member": "HF₂⁻", "ωB97M-V": 70.9, "PBE0-D3(BJ)": 75.7, "r²SCAN-D4": 72.3, "LC-ωPBE-D3(BJ)": 88.3, "CCSD(T)": 75.1, "ωB97M-V in C-PCM": 71.0}, {"member": "H₂O₂, as an oxidant", "ωB97M-V": 159.9, "LC-ωPBE-D3(BJ)": 175.0, "ωB97M-V in C-PCM": 170.6}, {"member": "HO₂⁻, as an oxidant", "ωB97M-V": 30.2, "PBE0-D3(BJ)": 31.5, "r²SCAN-D4": 28.4, "LC-ωPBE-D3(BJ)": 37.9, "CCSD(T)": 31.3, "ωB97M-V in C-PCM": 30.8}]}, {"quantity": "the free energy of the whole reaction with the neutral reagent, between separate molecules with no explicit water at 25 °C, in kJ/mol", "methods_and_checks": ["Each cluster is a free molecule, whose name gives the bond that breaks after a dash, or as atoms 1 and 2 of its SMILES, and one step's rate isn't a film's etch rate. The functionals' values are def2-TZVPD single points by PySCF 2.15.1, in SMD water unless another continuum is named, on B3LYP-D4's structures, which a learned potential proposed, and with B3LYP-D4's vibrations. Any CCSD(T) is Psi4 1.11's DLPNO, with MP2's correction to the basis limit and ωB97M-V's solvation. The separate reactants are the cluster alone, and the etchant with its waters, each at 1 mol/L but for water, which is pure.", "Against eight measured equilibria, ωB97M-V's net reactions are 28 kJ/mol (109%) too favourable for the four in which HF replaces a borate's OH, and 6 (47%) off on average for the rest.", {"for": ["HF"], "about": "Against the NBS tables (Wagman et al., J. Phys. Chem. Ref. Data 11, Suppl. 2, 1982), ωB97M-V in SMD hydrates a lone HF 14 kJ/mol (43%) too weakly, and a water 4 kJ/mol (16%) too strongly, which by itself makes the side with HF too high."}], "members": [{"member": "water", "ωB97M-V": -83.8, "PBE0-D3(BJ)": -62.8, "r²SCAN-D4": -75.6, "LC-ωPBE-D3(BJ)": -70.0, "CCSD(T)": -78.4, "ωB97M-V in C-PCM": -87.9}, {"member": "HF", "ωB97M-V": -116.2, "PBE0-D3(BJ)": -93.1, "r²SCAN-D4": -108.8, "LC-ωPBE-D3(BJ)": -101.3, "CCSD(T)": -111.1, "ωB97M-V in C-PCM": -117.5}, {"member": "H₂O₂, as an oxidant", "ωB97M-V": -502.7, "PBE0-D3(BJ)": -475.6, "r²SCAN-D4": -489.2, "LC-ωPBE-D3(BJ)": -490.9, "CCSD(T)": -512.1, "ωB97M-V in C-PCM": -504.9}], "agreement": {"margin": 4.0, "all methods": {"on_each_member's_sign": {"agree": 3, "disagree": 0}, "on_each_pair's_order": {"agree": 3, "disagree": 0}}, "PBE0-D3(BJ) against ωB97M-V": {"on_each_member's_sign": {"agree": 3, "disagree": 0}, "on_each_pair's_order": {"agree": 3, "disagree": 0}, "mean_difference": 23.7, "mean_absolute_difference_as_percent_of_the_mean_size": 10.1, "mean_absolute_difference_in_changes_between_members_as_percent_of_their_mean_size": 1.5}, "r²SCAN-D4 against ωB97M-V": {"on_each_member's_sign": {"agree": 3, "disagree": 0}, "on_each_pair's_order": {"agree": 3, "disagree": 0}, "mean_difference": 9.7, "mean_absolute_difference_as_percent_of_the_mean_size": 4.1, "mean_absolute_difference_in_changes_between_members_as_percent_of_their_mean_size": 1.5}, "LC-ωPBE-D3(BJ) against ωB97M-V": {"on_each_member's_sign": {"agree": 3, "disagree": 0}, "on_each_pair's_order": {"agree": 3, "disagree": 0}, "mean_difference": 13.5, "mean_absolute_difference_as_percent_of_the_mean_size": 5.8, "mean_absolute_difference_in_changes_between_members_as_percent_of_their_mean_size": 0.7}, "CCSD(T) against ωB97M-V": {"on_each_member's_sign": {"agree": 3, "disagree": 0}, "on_each_pair's_order": {"agree": 3, "disagree": 0}, "mean_difference": 0.367, "mean_absolute_difference_as_percent_of_the_mean_size": 2.8, "mean_absolute_difference_in_changes_between_members_as_percent_of_their_mean_size": 3.5}, "ωB97M-V in C-PCM against ωB97M-V": {"on_each_member's_sign": {"agree": 3, "disagree": 0}, "on_each_pair's_order": {"agree": 3, "disagree": 0}, "mean_difference": -2.53, "mean_absolute_difference_as_percent_of_the_mean_size": 1.1, "mean_absolute_difference_in_changes_between_members_as_percent_of_their_mean_size": 0.7}}}]}